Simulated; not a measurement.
{"fragment": "Al(Me-amd)(CH3)", "formula": "AlC5H12N2", "abbreviations": {"Me-amd": "N,N'-dimethylacetamidinate, C4H9N2"}, "face": "RhAl(110)", "about": "Part of a network of reactions for the thermal atomic layer deposition of RhAl on itself. The slab was cut from the crystal at rev-vdW-DF2's lattice (a = 2.990 Å), and is 6.4 Å thick, with its lowest 50% of atoms held and Al and Rh outermost. In rev-vdW-DF2 it had the lowest surface energy of 8 endings of 5 low-index faces that aren't polar, each in its smallest cell, at chemical potentials midway between those of the film's equilibria with its two neighbouring solids. In rev-vdW-DF2's tests of this slab with Cl, CO and an adatom, a finer k-mesh than the energies' moved an energy of adsorption by up to 0.04 eV (2.3%), a wider cell (where the site was the same) by 0.009 eV (0.5%), and more held layers by 0.06 eV (3.7%), where the percentages are of those energies' mean size.", "method": "Plane-wave PAW DFT. rev-vdW-DF2 made the structures and vibrations, from starts that learned potentials proposed, and r²SCAN+rVV10, optB88-vdW and RPBE are single points on those structures. optB88-vdW is close kin to rev-vdW-DF2, so their agreement shows little, and RPBE has no dispersion, so it binds large fragments too weakly. A star marks what is adsorbed. Each fragment is alone in its cell on a clean face, where a film that grows is crowded and rough. Energies are electronic, with no zero-point energy unless they say so. The slab is Al32Rh32, with its lowest 32 atoms held, in a cell of 1.01 nm² by 25 Å, with a dipole correction. Its k-mesh is 2×2 shifted for structures and 3×3 for energies, which are extrapolated from a Gaussian smearing of 0.2 eV. Each energy had a search for lower electronic states. rev-vdW-DF2's also tested for a magnet, and the other methods have spin only where it found one. Free molecules and solids were relaxed in rev-vdW-DF2 too, in cells and meshes of their own, and each method has one cutoff for them and the slab. Atoms count as bonded within 1.22 times the sum of their covalent radii plus 0.1 Å, and hollows of different stacking aren't told apart. Wavenumbers are with the slab held still, so by the reduced mass the stretch of a bond to one of its atoms is too low, by up to about half where that atom is much the lighter.", "search": "The learned potential PET-MAD relaxed 112 starts, which were made by docking it at random sites. It then tried 96 changes to the lowest. Another learned potential relaxed 144 more starts. DFT relaxed 5 of the proposed structures.", "known_errors": ["Against 9 binding energies of H, O and small molecules on Ru, Rh and Ir, derived from measurements, the mean absolute error was 0.33 eV (29% of the mean size) in rev-vdW-DF2, 0.49 (43%) in r²SCAN+rVV10, 0.33 (29%) in optB88-vdW and 0.29 (25%) in RPBE. In rev-vdW-DF2, all of them were too strong. RPBE's error is mostly that of NH₃ and two alkanes, which it binds too weakly or not at all. In rev-vdW-DF2, 7 differences between them of over 0.2 eV (0.61 on average) were 25% off, and 100% had the right sign. So rev-vdW-DF2 missed our pass mark (0.2 eV and 25%, with differences under 50% off and 85% right in sign). Trends between faces are barely tested. No measured case had a halogen, a precursor or a large ligand, or was on Mo or a compound.", "In all 26 whole reactions that were checked against tabulated enthalpies (of metal halides, carbonyls and RuO₄), all four methods put the way from the gaseous precursor to the film too far uphill, by a mean 1.6 to 1.9 eV a molecule (47% to 57% of the mean size). Their spread doesn't show this error, and how it's shared among the steps is unknown.", "A random 75 early fragments were searched again, about three times as hard and from another seed. In rev-vdW-DF2 that found a state over 0.1 eV lower (3% of a mean formation energy) in 6 of them, by at most 0.8 eV. The larger ones among them had had about 50 to 65 starts on PET-MAD, where later ones have 112."], "first_starts_that_became_something_else_on_PET-MAD": {"Al(Me-amd)* + CH3*": 1}, "formation_energy_eV": {"reaction": "Al(solid) + 5 CH4(g) + 2 NH3(g) → Al(Me-amd)(CH3)* + 7 H2(g)", "rev-vdW-DF2": 2.08, "r²SCAN+rVV10": 2.55, "optB88-vdW": 1.75, "RPBE": 4.34, "range": "2.59 eV, 97% of their mean size (0.80 eV without RPBE)", "signs": "agree"}, "in_rev-vdW-DF2": {"bonded": "Al to 1 Al and 1 Rh; N to 1 Al", "bonds_to_the_slab_Å": {"Al1–Rh(s)": [2.44], "Al1–Al(s)": [2.96], "N16–Al(s)": [2.19]}, "own_bonds_Å": {"Al1–C2": 1.97, "Al1–N10": 1.99, "C6–N10": 1.45, "Al1–C11": 2.45, "N10–C11": 1.31, "C11–C12": 1.49, "Al1–N16": 2.03, "C11–N16": 1.39, "N16–C17": 1.47}, "bader_charge_e": 0.48, "bader_charges_e": {"Al1": 2.18, "C2": -0.69, "C6": 0.33, "N10": -1.35, "C11": 0.95, "C12": 0.01, "N16": -1.43, "C17": 0.31}, "work_function_eV": {"clean": 5.05, "with_it": 3.84}, "d_band_centre_of_the_bonded_atoms_when_clean_eV": -1.61, "largest_move_of_a_slab_atom_Å": 0.29, "wavenumbers_cm-1": "20 56 61 72 77 94 111 122 127 143 167 184 231 240 256 290 308 320 404 539 559 595 622 634 659 785 933 998 1034 1084 1101 1118 1140 1166 1178 1309 1346 1390 1395 1399 1401 1409 1422 1432 1434 1441 1447 1556 2894 2900 2916 2935 2958 2963 2980 2993 2995 3003 3015 3038", "poses_and_their_eV_above_it_on_the_structures_mesh": [["Al to 1 Al and 1 Rh; N to 1 Al", 0.0], ["Al to 1 Al and 1 Rh; N to 1 Al", 0.04], ["Al to 1 Al and 2 Rh; N to 1 Rh", 0.12], ["Al to 2 Al and 1 Rh; N to 1 Al (×2); C to 1 Rh", 0.23]], "structure_Å": "Al1 0.00 0.00 2.25; C2 -0.91 0.98 3.69; H3 -0.45 0.81 4.68; H4 -1.97 0.69 3.77; H5 -0.90 2.07 3.49; C6 0.35 -3.04 3.42; H7 -0.71 -3.20 3.19; H8 0.50 -3.16 4.50; H9 0.93 -3.82 2.89; N10 0.73 -1.70 2.99; C11 1.96 -1.25 3.03; C12 3.14 -1.96 3.59; H13 3.21 -1.78 4.68; H14 3.06 -3.04 3.43; H15 4.07 -1.60 3.12; N16 2.01 0.02 2.48; C17 2.92 0.99 3.10; H18 3.98 0.77 2.89; H19 2.70 1.98 2.69; H20 2.77 1.02 4.20; Al(s) 2.21 0.01 0.29; Rh(s) -0.39 0.04 -0.15"}, "run_times": ["a search for a fragment's poses with the learned potential PET-MAD (84 atoms): 620 s on 16 vCPUs (AMD EPYC).", "relaxations with a learned potential, and not DFT (84 atoms): 28 s on one shared H100.", "rev-vdW-DF2 relaxation of a slab, 6 runs (64 to 84 atoms): 21 to 369 s each on 16 vCPUs (AMD EPYC, Intel Xeon).", "rev-vdW-DF2 single point on a slab, with a search for lower electronic states, 3 runs (64 to 84 atoms): 12 to 197 s each on 16 vCPUs (AMD EPYC).", "r²SCAN+rVV10 single point on a slab, with a search for lower electronic states, 2 runs (64 to 84 atoms): 72 to 100 s each on 16 vCPUs (AMD EPYC).", "optB88-vdW single point on a slab, with a search for lower electronic states, 2 runs (64 to 84 atoms): 21 to 56 s each on 16 vCPUs (AMD EPYC).", "RPBE single point on a slab, with a search for lower electronic states, 2 runs (64 to 84 atoms): 18 to 57 s each on 16 vCPUs (AMD EPYC, Intel Xeon).", "rev-vdW-DF2 force constants of an adsorbate by finite differences in the DFT code, 4 runs (84 atoms): 290 to 698 s each on 16 vCPUs (AMD EPYC, Intel Xeon)."]}